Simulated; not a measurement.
{"formula": "Pr2Co2I", "space_group": "P6_3/mmc", "property": "phonon-limited electrical resistivity", "method": {"name": "An attempt at harmonic phonons and their coupling to each spin's electrons by linear response in PBEsol, without spin–orbit coupling, and then at the Boltzmann equation with the spins held as they came out, whose result our own script scales to the converged plasma energies", "program": "our DFT code"}, "notes": ["Magnons and disorder of the spins are left out. They add to the resistivity and mix the two spins' currents, the more so the nearer the ordering temperature is, which isn't calculated here. The 4f electrons of Pr are held in the core, so their moments neither scatter the carriers here nor count in telling which spin is the majority.", "The second relaxation and the linear response have no dispersion forces.", "These numbers are for spins that are held in order, which can itself make directions differ. If the real crystal orders only below 300 K, or not at all, then at 300 K its current isn't polarised, and any disordered moments may scatter more than the phonons do.", "It's in PBEsol since we don't run r²SCAN's linear response on magnets.", "The remaining notes are on the crystal's structure and ground state.", "Pr is calculated as trivalent, with its 4f electrons held in the core, so their moment and levels are left out. Its PAW file is pslibrary's, regenerated with an added f projector that was set by agreement with VASP.", "The ground state's values with spin–orbit coupling are our DFT code's without it, plus the changes that VASP finds in r²SCAN, since our DFT code can't add it with our PAW files that hold 4f electrons in the core.", "r²SCAN+rVV10 can give a metal moments that are too large, or that the real one lacks, and can choose the wrong order."], "caution": "Some of these results are doubtful; see the notes after them.", "values": {"resistivity_300K_microohm_cm": null}, "structure": {"cell": {"a": 4.057, "c": 17.661}, "sites": [["Pr", "4e", 0, 0, 0.1072], ["Co", "4f", "1/3", "2/3", 0.5025], ["I", "2c", "1/3", "2/3", 0.25]], "relaxed_in": "r²SCAN+rVV10", "starting_structure": "a calculated one from the Materials Project"}, "ground_state": {"method": "r²SCAN+rVV10", "program": "our DFT code", "energy_above_hull_meV_per_atom": 0, "magnetic_order_without_4f_moments": "ferromagnetic", "kind_of_order_is_decided_in_this_method": false}, "notes_on_the_results": {"notes": ["No value is given. PBEsol loses or turns 82% of its moments, so the response would be of another state than the ground state's. Either state may be the real one.", "Its moments change by 100% with the smearing and k-points of the linear response, so they are too fragile for it. The run's numbers follow all the same. They may be far off.", "Our DFT code relaxed the crystal again in PBEsol, starting from the ground state's magnetic order, where its volume is 6.4% smaller and its cell's proportions change by 3%. The moments within its atoms' spheres are 82% below the ground state's, and its net moment is 0.43 μB per formula unit, against the ground state's 2.58. Linear response gave its harmonic phonons and their coupling to each spin's electrons, on a mesh that stands for a supercell 12 Å wide.", "With the spins held as they came out, the Boltzmann equation gives a perfect crystal 87.0 μΩ cm from phonons at 300 K, as the inverse of its mean conductivity. It is 61.4 in the plane of a and b, and 521 along c. The mean free path, weighted by the current, is 2.85 nm. That is so short that a real crystal's resistivity would begin to saturate.", "Carriers, in PBEsol: those of each spin have a plasma energy of 1.60 eV and 0.43 states per eV per atom, with λ = 0.36 and λ_tr = 0.38. λ_tr counts each collision by how much it turns the current.", "The two spins conduct alike along every direction, so the current isn't polarised.", "By Drude's formula, the resistivity is scaled from the plasma energies on the Fermi surface's mesh to the converged ones. On half as many points along each axis of that mesh, it differs by up to 5%. For any spin that carries much of the current, the full mesh's density of states is within 3% of the converged one. The phonons' own mesh wasn't refined. The phonons were calculated directly at none of the wavevectors that would double the primitive cell, so an instability there could be missed.", "The remaining notes are on the crystal's structure and ground state.", "The magnetic order is undecided, since the lowest states are too close to rank with confidence."], "on_the_method": {"known_error": "It leaves out magnons and disorder of the spins, and in our tests it gave 0.24 to 0.79 times the measured resistivities of seven magnets that are ordered at 300 K, and Fe's current a polarisation of 21%, against 77% measured in a film (arXiv:2412.20531), but no crystal in those tests has 4f moments. Those runs had passed the checks that this one failed."}}, "run_times": {"this_property": ["Our DFT code, PBEsol single point, 3 runs (10 atoms): from 23 s (72 k-points, spin-polarised) to 79 s (507 k-points, spin-polarised) on 4 vCPUs (Intel Xeon), summing to 2.2 min.", "Our DFT code, PBEsol relaxation (10 atoms, 243 k-points, 7 steps): 1.8 min on 4 vCPUs (Intel Xeon).", "Our DFT code, PBEsol relaxation (10 atoms, 507 k-points, spin-polarised, 5 steps): 42 s on 16 vCPUs (AMD EPYC).", "Our DFT code, PBEsol DFPT electron–phonon coupling with its ground state and Boltzmann resistivity (10 atoms, 243 k-points, 9-point q-mesh, 4,608-point fine k- and q-mesh, spin-polarised): 61 min on 60 vCPUs (Intel Xeon).", "Together these used 62 vCPU-hours."]}}